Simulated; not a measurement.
{"series": "Binding of C₂H₃O₂⁻, to give Fe(III) with n × acetate, at a net charge of +3 − n", "what_changes": "the number of ligands, n", "about": "These values are gathered from the members' own records, and the series may have further members that aren't given here. A pair of members is compared in the methods that have both. The methods disagree on it if two put it in opposite orders, each by more than any stated margin, and it's otherwise too close to tell if one is within that margin. Signs are counted likewise. A percentage is null where the mean size is within the margin. Agreement between methods doesn't show that they're right.", "quantities": [{"quantity": "log₁₀ K of binding, with 12 outer waters", "methods_and_checks": ["Single points in def2-TZVPD and SMD water, with any CCSD(T) in a local approximation (DLPNO) and near its basis limit, on B3LYP-D4's structures and vibrations of the lowest forms that a learned potential proposed, at 25 °C. Any CCSD(T) has ωB97M-V's outer waters. All methods share their arrangements, which scatter by about 6 kJ/mol a solute, so small differences between members may be chance. Against 553 binding constants that were measured, or follow from measured constants, ωB97M-V's values with 12 outer waters were 2.5 powers of ten off on average (50% of their mean size), with a mean error of +1.8. The other methods' average misses were: PBE0-D3(BJ) 3.3, r²SCAN-D4 2.9, CCSD(T) 2.5 (on 131). Between like-charged cases that differ only in the ion or the ligand, the 2741 changes were off by 67% of their measured mean size, and 92% of the 1754 of a power of ten or more had the right sign. Within one oxidation state, the 2708 changes were off by 67% of their measured mean size, and 92% of the 1736 of a power of ten or more had the right sign. The check of ωB97M-V, whose marks were 2 powers of ten, 50% and 85%, was missed."], "members": [{"member": "n = 1", "note": "[Fe(H₂O)₆]³⁺ + C₂H₃O₂⁻ ⇌ [Fe(C₂H₃O₂)(H₂O)₅]²⁺ + H₂O.", "ωB97M-V": 3.1, "PBE0-D3(BJ)": 4.0, "r²SCAN-D4": 3.7}, {"member": "n = 2", "note": "[Fe(C₂H₃O₂)(H₂O)₅]²⁺ + C₂H₃O₂⁻ ⇌ [Fe(C₂H₃O₂)₂(H₂O)₄]⁺ + H₂O.", "ωB97M-V": 4.0, "PBE0-D3(BJ)": 4.1, "r²SCAN-D4": 4.2}, {"member": "n = 3", "note": "[Fe(C₂H₃O₂)₂(H₂O)₄]⁺ + C₂H₃O₂⁻ ⇌ [Fe(C₂H₃O₂)₃(H₂O)₃] + H₂O.", "ωB97M-V": 3.1, "PBE0-D3(BJ)": 3.5, "r²SCAN-D4": 2.8}], "agreement": {"margin": 0.5, "all methods": {"on_each_member's_sign": {"agree": 3, "disagree": 0}, "on_each_pair's_order": {"agree": 1, "disagree": 0, "too_close_to_tell": 2}}, "PBE0-D3(BJ) against ωB97M-V": {"on_each_member's_sign": {"agree": 3, "disagree": 0}, "on_each_pair's_order": {"agree": 1, "disagree": 0, "too_close_to_tell": 2}, "mean_difference": 0.467, "mean_absolute_difference_as_percent_of_the_mean_size": 13.7, "mean_absolute_difference_in_changes_between_members_as_percent_of_their_mean_size": 88.9}, "r²SCAN-D4 against ωB97M-V": {"on_each_member's_sign": {"agree": 3, "disagree": 0}, "on_each_pair's_order": {"agree": 1, "disagree": 0, "too_close_to_tell": 2}, "mean_difference": 0.167, "mean_absolute_difference_as_percent_of_the_mean_size": 10.8, "mean_absolute_difference_in_changes_between_members_as_percent_of_their_mean_size": 100.0}}}, {"quantity": "log₁₀ K of binding, with no outer waters", "methods_and_checks": ["Single points in def2-TZVPD and SMD water, with any CCSD(T) in a local approximation (DLPNO) and near its basis limit, on B3LYP-D4's structures and vibrations of the lowest forms that a learned potential proposed, at 25 °C. Each species' form was chosen by ωB97M-V, allowing for outer waters, and so needn't be its lowest without them, or in another method. Against 553 binding constants that were measured, or follow from measured constants, ωB97M-V's values with no outer waters were 9.3 powers of ten off on average (185% of their mean size), with a mean error of +9.3. The other methods' average misses were: PBE0-D3(BJ) 10.0, r²SCAN-D4 10.1, LC-ωPBE-D3(BJ) 10.4, CCSD(T) 9.1 (on 188). Between like-charged cases that differ only in the ion or the ligand, the 2741 changes were off by 121% of their measured mean size, and 93% of the 1754 of a power of ten or more had the right sign. Within one oxidation state, the 2708 changes were off by 120% of their measured mean size, and 93% of the 1736 of a power of ten or more had the right sign. The check of ωB97M-V, whose marks were 2 powers of ten, 50% and 85%, was missed."], "members": [{"member": "n = 1", "note": "[Fe(H₂O)₆]³⁺ + C₂H₃O₂⁻ ⇌ [Fe(C₂H₃O₂)(H₂O)₅]²⁺ + H₂O.", "ωB97M-V": 15.6, "PBE0-D3(BJ)": 16.6, "r²SCAN-D4": 17.9, "LC-ωPBE-D3(BJ)": 15.8}, {"member": "n = 2", "note": "[Fe(C₂H₃O₂)(H₂O)₅]²⁺ + C₂H₃O₂⁻ ⇌ [Fe(C₂H₃O₂)₂(H₂O)₄]⁺ + H₂O.", "ωB97M-V": 11.5, "PBE0-D3(BJ)": 12.1, "r²SCAN-D4": 12.6, "LC-ωPBE-D3(BJ)": 11.5}, {"member": "n = 3", "note": "[Fe(C₂H₃O₂)₂(H₂O)₄]⁺ + C₂H₃O₂⁻ ⇌ [Fe(C₂H₃O₂)₃(H₂O)₃] + H₂O.", "ωB97M-V": 9.8, "PBE0-D3(BJ)": 10.2, "r²SCAN-D4": 11.0, "LC-ωPBE-D3(BJ)": 9.8}], "agreement": {"margin": 0.5, "all methods": {"on_each_member's_sign": {"agree": 3, "disagree": 0}, "on_each_pair's_order": {"agree": 3, "disagree": 0}}, "PBE0-D3(BJ) against ωB97M-V": {"on_each_member's_sign": {"agree": 3, "disagree": 0}, "on_each_pair's_order": {"agree": 3, "disagree": 0}, "mean_difference": 0.667, "mean_absolute_difference_as_percent_of_the_mean_size": 5.4, "mean_absolute_difference_in_changes_between_members_as_percent_of_their_mean_size": 10.3}, "r²SCAN-D4 against ωB97M-V": {"on_each_member's_sign": {"agree": 3, "disagree": 0}, "on_each_pair's_order": {"agree": 3, "disagree": 0}, "mean_difference": 1.53, "mean_absolute_difference_as_percent_of_the_mean_size": 12.5, "mean_absolute_difference_in_changes_between_members_as_percent_of_their_mean_size": 20.7}, "LC-ωPBE-D3(BJ) against ωB97M-V": {"on_each_member's_sign": {"agree": 3, "disagree": 0}, "on_each_pair's_order": {"agree": 3, "disagree": 0}, "mean_difference": 0.0667, "mean_absolute_difference_as_percent_of_the_mean_size": 0.5, "mean_absolute_difference_in_changes_between_members_as_percent_of_their_mean_size": 3.4}}}, {"quantity": "the product's shortest bond from the centre to that ligand, in Å", "methods_and_checks": ["B3LYP-D4 in C-PCM water, with no outer waters. Each species' form was chosen by ωB97M-V, allowing for outer waters, and so needn't be its lowest without them, or in another method."], "members": [{"member": "n = 1", "note": "In [Fe(C₂H₃O₂)(H₂O)₅]²⁺.", "B3LYP-D4": 1.904}, {"member": "n = 2", "note": "In [Fe(C₂H₃O₂)₂(H₂O)₄]⁺.", "B3LYP-D4": 1.949}, {"member": "n = 3", "note": "In [Fe(C₂H₃O₂)₃(H₂O)₃].", "B3LYP-D4": 1.972}]}]}